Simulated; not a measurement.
{"formula": "Rb2NaGaBi2", "space_group": "Ibam", "property": "band gap", "method": {"name": "HSE06, without phonons or spin–orbit coupling, but for the values that name the coupling", "program": "dft", "known_error": "In our tests on 56 compounds of Tl, Pb or Bi, HSE06 without spin–orbit coupling missed the measured gap by 0.5 eV on average, and was usually too wide."}, "notes": ["The change that spin–orbit coupling makes to the gap is from HSE06 made self-consistent with it.", "The gap with the coupling is the one to compare with measurement.", "In our tests on 16 gaps under 4 eV, HSE06 with the coupling was 0.2 eV narrower than measured on average, and it can be 1 eV narrower in an ionic crystal.", "The remaining notes are on the crystal's structure and ground state.", "The ground state's two gaps alone don't show whether spin–orbit coupling has inverted the bands."], "caution": "Some of these results are doubtful; see the notes after them.", "structure": {"cell": {"a": 7.308, "b": 16.317, "c": 7.251}, "sites": [["Rb", "8j", 0.2364, 0.1673, 0], ["Na", "4a", 0, 0, 0.25], ["Ga", "4b", 0.5, 0, 0.25], ["Bi", "8j", 0.2077, 0.4037, 0]], "relaxed_in": "r²SCAN+rVV10", "starting_structure": "a calculated one, made by putting other elements into a structure from the Materials Project or the Crystallography Open Database and relaxing it with the learned potential PET-OMat"}, "values": {"band_gap_eV": 0.71, "gap_type": "direct", "valence_top_at": "Γ", "conduction_bottom_at": "Γ", "least_direct_gap_eV": 0.71, "band_gap_with_spin_orbit_eV": 0.15, "least_direct_gap_with_spin_orbit_eV": 0.15}, "ground_state": {"method": "r²SCAN+rVV10", "program": "dft", "energy_above_hull_meV_per_atom": 0, "band_gap_eV": 0.59, "band_gap_with_spin_orbit_eV": 0.12, "magnetic_order": "none"}, "notes_on_the_results": {"notes": ["In so narrow a gap the coupling may have inverted the bands, which this calculation doesn't check."]}, "run_times": {"this_property": ["HSE06 single point with band energies, 3 runs (12 atoms): from 30 s (9 k-points, bands at 9 k-points) to 59 s (3×3×3 k-mesh, bands at 9 k-points) on 16 vCPUs (Intel Xeon), summing to 2.2 min.", "HSE06+SOC single point (12 atoms, 3×3×3 k-mesh): 3.1 min on 16 vCPUs (Intel Xeon).", "HSE06+SOC single point with band energies, 3 runs (12 atoms, 3×3×3 k-mesh, bands at 4 k-points): 2.5 to 3.4 min each on 32 vCPUs (Intel Xeon), summing to 8.4 min.", "Together these used 5.9 vCPU-hours."]}}